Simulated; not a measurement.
{"formula": "Cs2MnTe3", "space_group": "Cmcm", "property": "magnetic ground state among collinear orders", "method": {"name": "r²SCAN+rVV10", "program": "dft", "known_error": "On metals of V to Ni other than oxides and halides in our tests, it told rightly whether a magnet has a net moment or is an antiferromagnet in 82 of 96, made strong magnets' net moments 14% too large on average, and gave moments to 13 of 22 that have no magnetic order. Its competing phases and elements may have used any of our builds. Put on one zero, their energies agreed within 0.13 meV per atom in nine of ten, but about one magnetic run in fifty ended in another state."}, "notes": ["The moments are spins alone, and a site's is that within a sphere whose radius is about 0.4 of its atom's shortest bond.", "The values with spin–orbit coupling rest on a further run, with no atom moved and the spins started along c. All the others leave it out.", "Plain r²SCAN's moments in the antiferromagnetic metals that we tested were about right where the measured ones are large, but 1 to 2 μB too high where those are about 2 μB or less. Plain r²SCAN also gives moments, small or large, to many metals that have no magnetic order."], "caution": "Some of these results are doubtful; see the notes after them.", "structure": {"cell": {"a": 14.456, "b": 10.745, "c": 6.306}, "sites": [["Cs", "8g", 0.1453, 0.1624, 0.25], ["Mn", "4c", 0, 0.6075, 0.25], ["Te", "4c", 0, 0.8509, 0.25], ["Te", "8e", 0.3627, 0, 0]], "relaxed_in": "r²SCAN+rVV10", "starting_structure": "a calculated one from the Alexandria database"}, "values": {"magnetic_order": "antiferromagnetic", "kind_of_order_is_decided_in_this_method": true, "net_moment_μB_per_formula_unit": 0.0, "site_moments_μB": {"Mn": [4.05, -4.05]}, "with_spin_orbit": {"sizes_of_spin_moments_μB": {"Mn": 4.04}}, "without_it_on_the_same_k_points": {"sizes_of_spin_moments_μB": {"Mn": 4.04}}, "list_of_orders": [{"order": "the ground state's order (spins opposed in all of the Mn–Mn pairs at 3.93 Å and half at 8.46 Å)", "energy_meV_per_magnetic_atom": -3.1}, {"order": "parallel spins", "energy_meV_per_magnetic_atom": 0}, {"order": "spins opposed in all of the Mn–Mn pairs at 3.93 Å and all at 8.46 Å", "energy_meV_per_magnetic_atom": 1.9}, {"order": "spins opposed in none of the Mn–Mn pairs at 3.93 Å and all at 8.46 Å", "energy_meV_per_magnetic_atom": 3.2}]}, "ground_state": {"method": "r²SCAN+rVV10", "program": "dft", "energy_above_hull_meV_per_atom": 85}, "notes_on_the_results": {"notes": ["By their coarse meshes of k-points, the list's energies can be several meV off.", "Spins are opposed in all of the Mn–Mn pairs at 3.91 Å. The spins form (110) layers 1.9 to 6.8 Å apart, two up and two down.", "This is the lowest state found from 13 collinear starts. The list's distances and energies, per Mn, are from rougher runs with fewer k-points, on the structure relaxed from parallel spins. With the two compared states relaxed and with the full k-points, this state lies 4.3 meV per Mn below parallel spins. The list leaves out further states, from +3.6 up."]}}